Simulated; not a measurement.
{"formula": "Ba2Au2SnP", "space_group": "P-6m2", "property": "plasma frequency and Fermi velocity", "method": {"name": "r²SCAN", "program": "The DFT code and BoltzTraP2 26.3.1", "known_error": "In our tests on 28 metals, its plasma frequencies missed the measured ones by 13% in the median and were mostly too high, most of all in the magnets Fe and FeSn, at 1.7 and 2.6 times the measured."}, "notes": ["BoltzTraP2 interpolated the bands from 1540 irreducible k-points. The sums over the Fermi surface are at 300 K, without spin–orbit coupling. The plasma frequency is Drude's, unscreened. All electrons are taken to have one mean free path λ, which isn't calculated. Correlations that make electrons heavier are left out."], "structure": {"cell": {"a": 4.592, "c": 9.555}, "sites": [["Ba", "2g", 0, 0, 0.2311], ["Au", "1c", "1/3", "2/3", 0], ["Au", "1f", "2/3", "1/3", 0.5], ["Sn", "1d", "1/3", "2/3", 0.5], ["P", "1e", "2/3", "1/3", 0]], "relaxed_in": "r²SCAN", "starting_structure": "a calculated one from the Open Quantum Materials Database"}, "values": {"plasma_frequency_eV": 3.16, "rms_fermi_velocity_1e5_m_per_s": 4.61, "resistivity_times_mean_free_path_1e-16_ohm_m2": 32.5, "lowest_plasma_frequency_eV": 0.47, "highest_plasma_frequency_eV": 3.85, "resistivity_times_mean_free_path_along_best_axis_1e-16_ohm_m2": 22.3, "resistivity_times_mean_free_path_along_worst_axis_1e-16_ohm_m2": 365}, "ground_state": {"method": "r²SCAN", "program": "dft", "energy_above_hull_meV_per_atom": 43, "magnetic_order": "none"}, "notes_on_the_results": {"notes": ["The plasma frequency is 3.85 eV in the ab plane and 0.47 along c, with a root mean square of 3.16. On their own k-mesh, these sums have 0.52 states per eV and atom at the Fermi level.", "The resistivity times λ is 22.3 × 10⁻¹⁶ Ω m² in the ab plane and 365 along c, with a harmonic mean of 32.5."]}, "run_times": {"this_property": ["r²SCAN single point with band energies, 2 runs (6 atoms, 324 k-points): 16 s (bands at 42 k-points) and 21 s (bands at 96 k-points) on 4 vCPUs (AMD EPYC).", "r²SCAN single point with band energies, 7 runs (6 atoms, 324 k-points): from 9 s (bands at 320 k-points) to 25 s (bands at 1,540 k-points) on 16 vCPUs, summing to 1.7 min.", "BoltzTraP2, band interpolation and Boltzmann transport, 5 runs (6 atoms, 4 bands): from 5 s (42 irreducible k-points) to 33 s (1,540 irreducible k-points) on 4 vCPUs (AMD EPYC), summing to 56 s.", "Together these used 34 vCPU-minutes."]}}